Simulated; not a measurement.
{"formula": "ScRh4In3", "space_group": "I4/mmm", "property": "Bader charges", "method": {"name": "r²SCAN, with Bader's analysis of the density", "program": "our DFT code", "known_error": "In our tests on over 100 crystals, our DFT code's and VASP's mean charges of an element differed by 0.01 e in the median, and by about 0.3 e at most, in perchlorates, where our DFT code's match a calculation with all the electrons."}, "notes": ["Sites are numbered by element in the order of the structure's list, and are given only where an element's atoms differ by 0.05 e or more.", "A Bader charge is not an oxidation state: in a salt it's usually smaller, and in an alloy it also counts how the atoms share the space.", "Our own script averages the atoms' charges, and gives any maximum of the density on a bond between two like atoms of a non-metal or metalloid to those atoms.", "Electrons between the atoms, as in an electride, count as an atom's unless the density has a maximum there."], "values": {"mean_charges_e": {"Sc": 1.61, "Rh": -0.84, "In": 0.59}, "charges_of_unlike_sites_e": {"In1": 0.51, "In2": 0.63}, "mean_basin_volumes_Å3": {"Sc": 9.9, "Rh": 18.9, "In": 15.3}}, "structure": {"cell": {"a": 4.53, "c": 12.785}, "sites": [["Sc", "2a", 0, 0, 0], ["Rh", "8g", 0, 0.5, 0.1258], ["In", "2b", 0, 0, 0.5], ["In", "4e", 0, 0, 0.2495]], "relaxed_in": "r²SCAN", "starting_structure": "a calculated one from the Alexandria database"}, "ground_state": {"method": "r²SCAN", "program": "our DFT code", "energy_above_hull_meV_per_atom": 0, "magnetic_order": "none"}, "run_times": {"this_property": ["Our DFT code, r²SCAN single point with Bader charges (8 atoms, 800 k-points): 17 s on 4 vCPUs (AMD EPYC)."]}}